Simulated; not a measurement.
{"formula": "WMoCr14", "space_group": "P4/mmm", "property": "electric field gradients and quadrupole couplings", "method": {"name": "r²SCAN", "program": "dft", "known_error": "In our tests on 74 crystals, none a known magnet or with a U, 83 quadrupole couplings lay typically 10% from the measured ones, but small ones can be far off, and in four salts with nearly degenerate d orbitals Fe's Mössbauer splittings were mostly 1.6 to 3 times too large."}, "notes": ["The gradients are for atoms at rest. Vzz is the tensor's principal value of largest size. A coupling is the size of eQVzz/h, for the isotope's tabulated quadrupole moment Q (Stone, IAEA, INDC(NDS)-0833, 2021). A site's number counts its element's sites in the structure's order.", "Spin–orbit coupling is left out, which can move the gradients at and beside W. In our tests it moved some heavy elements' by next to nothing, and Bi's in Bi₂Se₃ by over half.", "The gradients are those of the magnetic state, whose order, uneven filling of the orbitals or slight distortion can give a site a gradient or an asymmetry that the structure's symmetry forbids. Where it makes a site's atoms differ, the largest is given. An NQR line leaves out the hyperfine field of that order, which would split it.", "The remaining notes are on the crystal's structure and ground state.", "r²SCAN puts the magnetic metals Cr, Fe and Co too low in energy beside many of their compounds, so one that has been made can seem unstable, most of all where that element is among its competing phases.", "The magnetic orders were compared without spin–orbit coupling, which is strong on W, and can change which is lowest.", "r²SCAN can give a metal moments that are too large, or that the real one lacks, and can choose the wrong order.", "r²SCAN's large moments on Cr made several metals' volumes over 5% too large in our tests."], "caution": "Some of these results are doubtful; see the notes after them.", "values": {"sites": {"W": {"Vzz_1e21_V_per_m2": null}, "Mo": {"Vzz_1e21_V_per_m2": null}, "Cr1": {"Vzz_1e21_V_per_m2": -1.95, "asymmetry": 0.0, "Vzz_axis": "along c", "isotope": "53Cr", "quadrupole_coupling_size_MHz": 7.08, "highest_NQR_line_MHz": 3.54}, "Cr2": {"Vzz_1e21_V_per_m2": -2.02, "asymmetry": 0.0, "Vzz_axis": "along c", "isotope": "53Cr", "quadrupole_coupling_size_MHz": 7.33, "highest_NQR_line_MHz": 3.67}, "Cr3": {"Vzz_1e21_V_per_m2": -0.17, "asymmetry": 0.0, "Vzz_axis": "at right angles to c", "isotope": "53Cr", "quadrupole_coupling_size_MHz": 0.615, "highest_NQR_line_MHz": 0.308}, "Cr4": {"Vzz_1e21_V_per_m2": 2.04, "asymmetry": 0.08, "Vzz_axis": "along c", "isotope": "53Cr", "quadrupole_coupling_size_MHz": 7.39, "highest_NQR_line_MHz": 3.7}, "Cr5": {"Vzz_1e21_V_per_m2": -0.66, "asymmetry": 0.54, "Vzz_axis": "along its bonds to Cr and W", "isotope": "53Cr", "quadrupole_coupling_size_MHz": 2.4, "highest_NQR_line_MHz": 1.25}}}, "structure": {"cell": {"a": 5.96, "c": 5.958}, "sites": [["W", "1a", 0, 0, 0], ["Mo", "1c", 0.5, 0.5, 0], ["Cr", "1b", 0, 0, 0.5], ["Cr", "1d", 0.5, 0.5, 0.5], ["Cr", "2e", 0, 0.5, 0.5], ["Cr", "2f", 0, 0.5, 0], ["Cr", "8r", 0.2501, 0.2501, 0.2514]], "relaxed_in": "r²SCAN", "starting_structure": "a calculated one from the Alexandria database"}, "ground_state": {"method": "r²SCAN", "program": "dft", "energy_above_hull_meV_per_atom": 69, "magnetic_order": "ferrimagnetic"}, "notes_on_the_results": {"notes": ["In 10²¹ V/m², Vzz comes out as +0.32 (asymmetry 0.00) at W and −0.11 (asymmetry 0.00) at Mo. That isn't given as a value, since it changes much with the k-points.", "At Cr3, a coarser mesh of k-points changes the gradient by 11%.", "At Cr5, a coarser mesh of k-points changes the gradient by 6%.", "By Löwdin's projections, Cr1's d orbitals hold 5.04 electrons, and dxy + dx²−y² − (dxz + dyz)/2 − dz² is −0.02, with z along the axis of Vzz; Cr2's d orbitals hold 5.04 electrons, and dxy + dx²−y² − (dxz + dyz)/2 − dz² is −0.04, with z along the axis of Vzz; Cr4's d orbitals hold 5.00 electrons, and dxy + dx²−y² − (dxz + dyz)/2 − dz² is +0.03, with z along the axis of Vzz. These counts move charge from anions to cations, so they compare only between sites with like neighbours, and to about 0.03 electron. A positive imbalance makes Vzz more positive, but uneven p orbitals, which aren't counted, often outweigh it."]}, "run_times": {"this_property": ["r²SCAN single point with electric field gradients, 2 runs (16 atoms, spin-polarised): 46 s (432 k-points) and 74 s (896 k-points) on 16 vCPUs.", "r²SCAN single point (16 atoms, 1,008 k-points, spin-polarised): 60 s on 16 vCPUs (AMD EPYC).", "Together these used 48 vCPU-minutes."]}}